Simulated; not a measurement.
{"formula": "NiPt", "space_group": "P4/mmm", "property": "a calculation that gave no result", "of": {"calculation": "a search for hops in a learned potential", "settings": {"ion": "Ni", "by": "vacancy"}}, "method": {"name": "a search for hops in a learned potential, for the crystal as relaxed in r²SCAN", "program": "UPET 0.3.1, and the DFT code"}, "notes": ["The remaining notes are on the crystal's structure and ground state.", "r²SCAN can give a metal moments that are too large, or that the real one lacks, and can choose the wrong order."], "caution": "The crystal's structure or ground state is in some doubt; see the notes after the results.", "structure": {"cell": {"a": 2.71, "c": 3.572}, "sites": [["Ni", "1a", 0, 0, 0], ["Pt", "1d", 0.5, 0.5, 0.5]], "relaxed_in": "r²SCAN", "starting_structure": "a calculated one from the Materials Project"}, "ground_state": {"method": "r²SCAN", "program": "dft", "energy_above_hull_meV_per_atom": 0, "magnetic_order": "ferromagnetic"}, "notes_on_the_results": {"notes": ["No barrier is given for Ni by vacancies, since the lowest path that was found between Ni's own sites needs a hop of 4.48 Å, while Pt's lie 2.62 Å from them, so that a cycle of jumps through those, which isn't tried, may be lower. So DFT had no sound path to calculate. The search ran in the learned potential PET-OMat, in a supercell of 64 atoms that repeats every 10.5 Å, with the crystal's lattice held. The vacancy and its saddles were then relaxed again in a cell of 256 atoms (15.3 Å), whose energies are given. Energies are counted from the vacancy's lowest form. The hops are one of 4.48 Å along ⟨101⟩, with its saddle at 0.98 eV (3.44 in the smaller cell); one of 2.71 Å along a, at 1.48 eV; one of 3.83 Å along ⟨110⟩, at 3.30 eV; one of 3.57 Å along c, at 4.23 eV. As the potential relaxes them, without DFT, the hops that it followed to a saddle cross the crystal in all three directions at 0.98 eV, which fails a check and may be far off. That figure doesn't count as a value. Every barrier, place, length and energy here, but the perfect crystal's, comes from structures that the learned potential relaxed and DFT didn't. Within one search, any second potential only recalculates the energies, with no atom moved, and its figures aren't given here.", "The remaining notes are on the crystal's structure and ground state.", "Learned potentials relaxed some other structures of this formula and put them higher, and DFT didn't calculate them, so one may still be lower."]}, "run_times": {"this_calculation": ["The learned potential PET-OMat, relaxations and nudged elastic bands for a vacancy's hops (63 atoms, at least 4 paths, minima and saddles relaxed again with 255 atoms): 7.7 min on 16 vCPUs (Intel Xeon)."]}}